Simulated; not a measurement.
{"formula": "Ba2PmPaAs4", "space_group": "P2/m", "property": "band gap", "method": {"name": "HSE06, without phonons or spin–orbit coupling", "program": "our DFT code", "known_error": "We have no test on a narrow gap among heavy atoms with 4f electrons in the core, and in our tests on 56 compounds of Tl, Pb or Bi, HSE06 without spin–orbit coupling missed the measured gap by 0.5 eV on average, and was usually too wide."}, "notes": ["Spin–orbit coupling, which is left out, splits the 5f bands of protactinium, and may change this gap markedly.", "Real 4f levels can lie within the gap, and absorb light below it.", "The gap with spin–orbit coupling isn't calculated, since our PAW files with 4f electrons in the core are only scalar-relativistic.", "Coordinates of k are in the reciprocal axes of the conventional cell.", "The remaining notes are on the crystal's structure and ground state.", "Few compounds of Pa have been made, so a missing competing phase is likelier than usual.", "Pm is calculated as trivalent, with its 4f electrons held in the core, so their moment and levels are left out. Its PAW file is pslibrary's, regenerated with an added f projector that was set by agreement with VASP.", "Spin–orbit coupling, which is left out, splits the 5f bands of protactinium, and may change the band gap markedly."], "caution": "The crystal's structure or ground state is in some doubt; see the notes after the results.", "values": {"band_gap_eV": 0.39, "gap_type": "indirect", "valence_top_at": "zone-boundary point k = (0.5, 0, −0.5)", "conduction_bottom_at": "Γ", "least_direct_gap_eV": 0.51, "least_direct_gap_at": "Γ", "band_gap_with_spin_orbit_eV": null}, "structure": {"cell": {"a": 7.479, "b": 4.355, "c": 7.861, "beta": 108.57}, "sites": [["Ba", "1a", 0, 0, 0], ["Ba", "1e", 0.5, 0.5, 0], ["Pm", "1f", 0, 0.5, 0.5], ["Pa", "1g", 0.5, 0, 0.5], ["As", "2m", 0.252, 0, 0.7099], ["As", "2n", 0.2762, 0.5, 0.2946]], "relaxed_in": "r²SCAN+rVV10", "starting_structure": "a calculated one from the Alexandria database"}, "ground_state": {"method": "r²SCAN+rVV10", "program": "our DFT code", "energy_above_hull_meV_per_atom": 5, "band_gap_eV": 0.23, "magnetic_order_without_4f_moments": "none"}, "notes_on_the_results": {"notes": ["The remaining notes are on the crystal's structure and ground state.", "A further run in VASP shows that spin–orbit coupling may open, close or invert a gap in the ground state."]}, "run_times": {"this_property": ["Our DFT code, HSE06 single point with band energies, 2 runs (8 atoms, 72 k-points): 81 s (bands at 1 k-point) and 2.0 min (bands at 5 k-points) on 16 vCPUs (AMD EPYC)."]}}